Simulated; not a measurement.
{"formula": "Ba2PdCuZn6", "space_group": "Fm-3m", "property": "orbital make-up of the electronic states", "method": {"name": "r²SCAN, with Löwdin's projections of the states", "program": "our DFT code", "known_error": "In our tests on 61 crystals, our DFT code and VASP agreed within 0.05 eV on a centre and 1 point on a share nine times in ten, but another choice of orbitals often changes a share by 10 to 60% of itself, and typically moves a centre by 0.1 eV, or by 0.3 for an early metal's d and 0.7 for a metal's p."}, "notes": ["Our DFT code projects the states on free atoms' orbitals, made orthogonal by Löwdin's method, and our own script averages over energy, so counts and shares are approximate.", "A shell's centre is the mean energy of the middle 80% of its filled states, over all its element's atoms, and its marks are the means around their 10% and 90% points. Its count includes its share of the bonds, so a formally empty shell has one too.", "In our tests against measurement (in arXiv:1505.05245 and arXiv:2007.11150), r²SCAN put the d states of Zn and Cd 1.6 to 3.2 eV too high.", "Energies are from the Fermi level, and states are counted down to −12 eV, or −17 for Ba 5p and Zn 3d. A shell may have gaps between its marks, so its centre is a mean and needn't be a level. Weight in a distant band can pull a mark far out, and the centre too.", "Densities of states are of both spins, and are converged to about 5%, except beside narrow peaks and in dips. Those at the Fermi level are averaged over about 0.1 eV, so beside a steep edge they take in its tail.", "The rest of the states lies in shells that aren't named, such as most elements' outer s, or in no orbital, as between the atoms. Most metals' empty p shells aren't projected on, so their neighbours' counts and shares take in part of that weight.", "The empty d shell of Ba is projected on for the shares, and not for the counts.", "The d shell of Ba is wide enough to take in part of the neighbours' states, so its weight at the Fermi level can be too high.", "These states are calculated without spin–orbit coupling, which would split Ba 5p."], "structure": {"cell": {"a": 9.661}, "sites": [["Ba", "8c", 0.25, 0.25, 0.25], ["Pd", "4a", 0, 0, 0], ["Cu", "4b", 0.5, 0.5, 0.5], ["Zn", "24e", 0.2546, 0, 0]], "relaxed_in": "r²SCAN", "starting_structure": "a calculated one from the Alexandria database"}, "values": {"filled_shells": {"Ba 5p": {"electrons_per_atom": 6.0, "centre_eV": -14.17, "lower_mark_eV": -14.3, "upper_mark_eV": -14.1}, "Pd 4d": {"electrons_per_atom": 9.6, "centre_eV": -3.64, "lower_mark_eV": -5.1, "upper_mark_eV": -3.0}, "Cu 3d": {"electrons_per_atom": 9.8, "centre_eV": -3.78, "lower_mark_eV": -4.5, "upper_mark_eV": -3.3}, "Zn 3d": {"electrons_per_atom": 10.0, "centre_eV": -7.46, "lower_mark_eV": -7.7, "upper_mark_eV": -7.3}}, "states_at_the_fermi_level_per_eV_per_atom": 0.56, "mean_states_per_eV_per_atom_in_ranges_from_the_fermi_level": {"−1.5 to 0 eV": 0.34, "−0.3 to 0 eV": 0.37, "0 to 0.3 eV": 0.73, "0 to 1.5 eV": 0.48}, "shares_at_the_fermi_level_percent": {"Ba 5d": 62, "Pd 4d": 4, "Cu 3d": 1, "Zn 3d": 1, "the rest": 32}, "states_at_the_fermi_level_per_eV_per_atom_of_its_element": {"Ba 5d": 1.72, "Pd 4d": 0.21, "Cu 3d": 0.08, "Zn 3d": 0.008}}, "ground_state": {"method": "r²SCAN", "program": "our DFT code", "energy_above_hull_meV_per_atom": 102, "magnetic_order": "none"}, "notes_on_the_results": {"notes": ["Within 1.5 eV of the Fermi level the density of states, per eV and atom and averaged over about 0.1 eV, is highest (0.78) at +0.15 eV. It stays above half of that from −0.13 to +0.38 eV. Within 1.5 eV of the Fermi level it is lowest (0.24) at the lower end of that range."]}, "run_times": {"this_property": ["Our DFT code, r²SCAN single point with density of states, 2 runs (10 atoms, 7×7×7 k-mesh, 12×12×12 k-mesh for the density of states): 33 to 34 s each on 4 vCPUs (AMD EPYC).", "Of these, the runs added for the analysis of the shells (methods run: r²SCAN) used 2.2 vCPU-minutes.", "Of these, the runs added for the analysis of the Fermi level (methods run: r²SCAN) used 2.3 vCPU-minutes.", "A calculation may also rest on runs that weren't added for it."]}}